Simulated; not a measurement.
{"formula": "Ni4PtCu15", "space_group": "P4/mmm", "property": "electric field gradients and quadrupole couplings", "method": {"name": "r²SCAN", "program": "dft", "known_error": "These runs use's own PAW data, which differ from the ground state's."}, "notes": ["The gradients are for atoms at rest. Vzz is the tensor's principal value of largest size. A coupling is the size of eQVzz/h, for the isotope's tabulated quadrupole moment Q (Stone, IAEA, INDC(NDS)-0833, 2021). A site's number counts its element's sites in the structure's order.", "Spin–orbit coupling is left out, which can move the gradients at and beside Pt. In our tests it moved some heavy elements' by next to nothing, and Bi's in Bi₂Se₃ by over half.", "We haven't compared a gradient at Pt with measurement, so the known error doesn't cover it."], "caution": "Some of these results are doubtful; see the notes after them.", "values": {"sites": {"Ni1": {"Vzz_1e21_V_per_m2": null}, "Ni2": {"Vzz_1e21_V_per_m2": null}, "Pt": {"Vzz_1e21_V_per_m2": -0.99, "asymmetry": 0.0, "Vzz_axis": "along c"}, "Cu1": {"Vzz_1e21_V_per_m2": 3.42, "asymmetry": 0.0, "isotope": "63Cu", "quadrupole_coupling_size_MHz": 18.2, "highest_NQR_line_MHz": 9.09}, "Cu2": {"Vzz_1e21_V_per_m2": 1.51, "asymmetry": 0.07, "isotope": "63Cu", "quadrupole_coupling_size_MHz": 8.01, "highest_NQR_line_MHz": 4.01}, "Cu3": {"Vzz_1e21_V_per_m2": 1.49, "asymmetry": 0.0, "isotope": "63Cu", "quadrupole_coupling_size_MHz": 7.95, "highest_NQR_line_MHz": 3.97}, "Cu4": {"Vzz_1e21_V_per_m2": 1.57, "asymmetry": 0.0, "isotope": "63Cu", "quadrupole_coupling_size_MHz": 8.35, "highest_NQR_line_MHz": 4.17}, "Cu5": {"Vzz_1e21_V_per_m2": 2.34, "asymmetry": 0.03, "isotope": "63Cu", "quadrupole_coupling_size_MHz": 12.5, "highest_NQR_line_MHz": 6.23}, "Cu6": {"Vzz_1e21_V_per_m2": 1.5, "asymmetry": 0.04, "isotope": "63Cu", "quadrupole_coupling_size_MHz": 8.0, "highest_NQR_line_MHz": 4.0}}}, "structure": {"cell": {"a": 3.586, "c": 17.759}, "sites": [["Ni", "2g", 0, 0, 0.2057], ["Ni", "2g", 0, 0, 0.4019], ["Pt", "1a", 0, 0, 0], ["Cu", "1c", 0.5, 0.5, 0], ["Cu", "2e", 0, 0.5, 0.5], ["Cu", "2h", 0.5, 0.5, 0.2059], ["Cu", "2h", 0.5, 0.5, 0.402], ["Cu", "4i", 0, 0.5, 0.1075], ["Cu", "4i", 0, 0.5, 0.3039]], "relaxed_in": "r²SCAN", "starting_structure": "a calculated one from the Alexandria database"}, "ground_state": {"method": "r²SCAN", "program": "dft", "energy_above_hull_meV_per_atom": 33, "magnetic_order": "none"}, "notes_on_the_results": {"notes": ["In 10²¹ V/m², Vzz comes out as −0.09 (asymmetry 0.00) at Ni1 and −0.11 (asymmetry 0.00) at Ni2. That isn't given as a value, since it changes much with the k-points.", "By Löwdin's projections in the DFT code, Pt's d orbitals hold 9.29 electrons, and dxy + dx²−y² − (dxz + dyz)/2 − dz² is 0.00, with z along the axis of Vzz. These counts move charge from anions to cations, so they compare only between sites with like neighbours, and to about 0.03 electron. A positive imbalance makes Vzz more positive, but uneven p orbitals, which aren't counted, often outweigh it.", "The gradient at Pt is what is left of large parts that cancel.", "At Cu1, Cu2, Cu3, Cu4, Cu5 and Cu6, a coarser mesh of k-points may change the gradient by up to a quarter, or by 0.04 × 10²¹ V/m² where it is small."]}, "run_times": {"this_property": ["r²SCAN single point with electric field gradients (20 atoms, 900 k-points): 3.1 min on 4 vCPUs (Intel Xeon).", "r²SCAN single point with electric field gradients on a coarser k-mesh as a check (20 atoms, 392 k-points): 74 s on 4 vCPUs (Intel Xeon).", "r²SCAN single point (20 atoms, 1,014 k-points): 31 s on 16 vCPUs (AMD EPYC).", "Together these used 26 vCPU-minutes."]}}